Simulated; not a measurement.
{"title": "La dissolved in Nb₄N₃", "series": ["Guests in Nb₄N₃, on the Nb site", "La in conducting nitrides, on a metal's site"], "method": "Plane-wave PAW DFT in our DFT code, in a neutral periodic cell of the ideal crystal, of fixed size, at 0 K, with no zero-point energy or spin–orbit coupling. The learned potential PET-OMat-S 1.0 proposed starting structures, and gives none of the values. r²SCAN relaxed them with quicker settings: a 2×2×2 k-mesh, a smearing of 0.2 eV, coarser grids, larger cores for a host's late metals, and plane waves that fade out around 390 eV. r²SCAN's energies are single points at those structures, on a 6×6×6 mesh (interpolated from a coarser one) with that cutoff at 510 eV and a search for lower electronic and magnetic states, and are extrapolated from a smearing of 0.1 eV to none. PBEsol, RPBE and optB86b-vdW gave single points on the coarse mesh, with spin only where r²SCAN has moments and with those structures stretched to each one's own lattice, and take r²SCAN's correction for the mesh.", "definitions": "A solution energy is that of putting one guest atom in the crystal, and is positive where that costs energy. The guest comes from double hexagonal close-packed La. A removed host atom goes to a reservoir at either of two limits. Each is where the host meets that pure element (body-centred cubic Nb; N₂ gas) or, if that comes first, where the other element's vacancies cost nothing. Each method has its own limits, which are named as in r²SCAN. These are outer bounds, which ignore antisites, the host's other compounds and any that the guest would form. A relaxation volume is by how much the defect would swell the crystal at a fixed shape (which the bulk modulus also assumes), from the cell's pressure. The strain energy is roughly what that swelling would take off the solution energy, and hasn't been taken off. A route's highest saddle includes the making of any vacancy, and so is its activation energy in equilibrium, along its easiest direction. Routes and sites that aren't listed aren't compared, and may be lower.", "known_errors": "These solution energies haven't been checked against measurements. In compounds, activation energies were on average 51% off the measured ones, and 9 of 10 were too high. That misses our mark for the values. In tests, a final mesh 1.6 times as dense moved 9 solution energies by 0.03 eV on average (0.9% of their size, and 0.06 eV at most). Cells of twice the size moved 15 solution energies by 0.05 eV on average (1.4% of their size, and 0.19 eV at most). VASP in our DFT code's place moved 9 solution energies by 0.01 eV on average (0.3% of their size, and 0.03 eV at most).", "host": {"name": "Nb₄N₃", "structure": "Nb₄N₃ type, which is rock salt with ordered vacancies on a quarter of the nitrogen sites", "space_group": "I4/mmm (139)", "r²SCAN lattice constants, Å": [4.396, 4.396, 8.615], "r²SCAN bulk modulus, GPa": 299, "supercell": "112 sites, at least 12.31 Å from their images", "formation energy, eV per atom": {"r²SCAN": -1.13, "PBEsol": -1.17, "RPBE": -0.84, "optB86b-vdW": -1.16}, "r²SCAN mean Bader charges, e": {"Nb": 1.36, "N": -1.82}, "r²SCAN chemical potentials, in eV from the pure elements'": {"Nb-rich (where N vacancies cost nothing)": {"Nb": -0.1, "N": -2.51}, "N-rich (where Nb vacancies cost nothing)": {"Nb": -1.73, "N": -0.34}}}, "sites": {"on the Nb site": {"solution energy, eV": {"against pure Nb": {"r²SCAN": 1.76, "PBEsol": 1.87, "RPBE": 1.66, "optB86b-vdW": 1.69}, "Nb-rich (where N vacancies cost nothing)": {"r²SCAN": 1.66, "PBEsol": 1.86, "RPBE": 1.59, "optB86b-vdW": 1.67}, "N-rich (where Nb vacancies cost nothing)": {"r²SCAN": 0.03, "PBEsol": -0.18, "RPBE": 0.22, "optB86b-vdW": -0.34}}, "agreement": "r²SCAN, PBEsol, RPBE and optB86b-vdW put its value against pure Nb from 1.66 to 1.87 eV, a spread of 12% of r²SCAN's value.", "in r²SCAN": {"guest's nearest atoms' distances, Å": {"N": [2.38, 2.38, 2.38, 2.38, 2.45], "Nb": [3.07, 3.07, 3.07, 3.07]}, "guest's Bader charge, e": 1.38, "guest's Bader volume, Å³": 16.2, "guest's moment, μB": 0.0, "relaxation volume, Å³": 11.9, "those distances in the perfect crystal, Å": {"N": [2.2, 2.2, 2.2, 2.2, 2.23]}, "guest's distance from the site, Å": 0.13, "largest move of a host atom, Å": 0.17, "strain energy of the fixed cell, eV": 0.1, "atoms around the guest (x y z from it, Å)": "N 2.37 0.00 0.20; N 0.00 -2.37 0.20; N -2.37 0.00 0.20; N 0.00 2.37 0.20; N 0.00 0.00 2.45; Nb 0.00 2.33 -2.00; Nb -2.33 0.00 -2.00; Nb 2.33 0.00 -2.00; Nb 0.00 -2.33 -2.00; Nb -2.23 2.23 0.30; Nb 2.23 -2.23 0.30; Nb 2.23 2.23 0.30; Nb -2.23 -2.23 0.30; Nb 0.00 2.22 2.37; Nb -2.22 0.00 2.37; Nb 0.00 -2.22 2.37; Nb 2.22 0.00 2.37", "each Wyckoff site's energy over the lowest, with the quicker settings, eV": [["4c", 1.08], ["4e", 0.0]]}}}, "compared": {"Nb-rich (where N vacancies cost nothing)": {"each route's highest saddle over the guest on its lowest site, eV": {"by Nb vacancies": {"r²SCAN": 4.86, "PBEsol": 5.38, "RPBE": 4.37, "optB86b-vdW": 5.16}}}, "N-rich (where Nb vacancies cost nothing)": {"each route's highest saddle over the guest on its lowest site, or in a pair with a vacancy where that lies lower, eV": {"by Nb vacancies": {"r²SCAN": 3.34, "PBEsol": 3.41, "RPBE": 3.09, "optB86b-vdW": 3.26}}, "such a pair's depth under the lowest site, with its vacancy paid for and with no clusters, eV": {"on Nb sites": {"r²SCAN": 0.11, "PBEsol": 0.07, "RPBE": 0.09, "optB86b-vdW": 0.11}}}}, "run_times": ["r²SCAN relaxation of the perfect supercell, in our DFT code (112 atoms): 61 s on 16 vCPUs (AMD EPYC).", "r²SCAN single points at the full cutoff, on the fine mesh with a search for lower electronic states, and on the coarse mesh, in our DFT code (112 atoms): 877 s on 16 vCPUs (AMD EPYC).", "single points in PBEsol, RPBE, optB86b-vdW, in our DFT code (112 atoms): 143 s on 8 vCPUs (AMD EPYC).", "relaxations of a reference crystal or molecule in each functional, in our DFT code, 8 runs (1 to 7 atoms): 7 to 106 s each on 8 vCPUs (AMD EPYC).", "a search for single sites' forms with the learned potential PET-OMat-S 1.0, which only proposes structures (112 atoms): 69 s on 4 vCPUs (Intel Xeon).", "r²SCAN relaxations of one site, in our DFT code (112 atoms): 218 s on 8 vCPUs (AMD EPYC 9755).", "r²SCAN single points at the full cutoff, on the fine mesh with a search for lower electronic states, and on the coarse mesh, in our DFT code (112 atoms): 52 s on one H100.", "single points in PBEsol, RPBE, optB86b-vdW, in our DFT code (112 atoms): 14 s on one H100."]}